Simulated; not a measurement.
{"formula": "MnRuIr2", "space_group": "I4/mmm", "property": "Bader charges", "method": {"name": "r²SCAN, with Bader's analysis of the density", "program": "our DFT code", "known_error": "In our tests on over 100 crystals, our DFT code's and VASP's mean charges of an element differed by 0.01 e in the median, and by about 0.3 e at most, in perchlorates, where our DFT code's match a calculation with all the electrons."}, "notes": ["A Bader charge is not an oxidation state: in a salt it's usually smaller, and in an alloy it also counts how the atoms share the space.", "Our own script averages the atoms' charges, and gives any maximum of the density on a bond between two like atoms of a non-metal or metalloid to those atoms.", "Electrons between the atoms, as in an electride, count as an atom's unless the density has a maximum there.", "The values leave out spin–orbit coupling.", "The remaining notes are on the crystal's structure and ground state.", "r²SCAN can give a metal moments that are too large, or that the real one lacks, and can choose the wrong order."], "values": {"mean_charges_e": {"Mn": 0.93, "Ru": 0.11, "Ir": -0.52}, "mean_basin_volumes_Å3": {"Mn": 9.2, "Ru": 13.7, "Ir": 16.1}}, "structure": {"cell": {"a": 3.804, "c": 7.614}, "sites": [["Mn", "2a", 0, 0, 0], ["Ru", "2b", 0, 0, 0.5], ["Ir", "4d", 0, 0.5, 0.25]], "relaxed_in": "r²SCAN", "starting_structure": "a calculated one from the Alexandria database"}, "ground_state": {"method": "r²SCAN", "program": "our DFT code", "energy_above_hull_meV_per_atom": 58, "magnetic_order": "antiferromagnetic"}, "run_times": {"this_property": ["Our DFT code, r²SCAN single point with Bader charges (8 atoms, 810 k-points, spin-polarised): 61 s on 4 vCPUs (Intel Xeon)."]}}